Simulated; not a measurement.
{"formula": "BiGa2Se4", "space_group": "P4/nnc", "property": "lattice thermal conductivity", "of": {"temperature_K": 300}, "method": {"name": "the phonons' Boltzmann equation with three-phonon, four-phonon and isotope scattering, and wave-like tunnelling between branches, on forces from r²SCAN+rVV10", "program": "The DFT code, phono3py 4.13 and FourPhonon 1.3, with our own scripts for the force constants", "known_error": "In our test of r²SCAN near 300 K on 44 crystals that are bonded in three dimensions, it lay typically 13% above single crystals' measured values and 50% above polycrystals', and one in ten was off by a factor of 2."}, "notes": ["The crystal is taken as perfectly ordered, and any mixing of its elements on one kind of site, as in a solid solution, would usually lower the conductivity, and greatly if their masses differ widely.", "The conductivity is a mean over directions, for the perfect lattice as it is at 0 K, whether or not that survives to this temperature.", "The force constants were fitted to the forces in 50 randomly displaced supercells, with Born charges found by perturbation theory with r²SCAN.", "The strongest bonds set the cubic forces' share, which says little of a loosely held atom.", "The carriers' medians are weighted by the heat that each mode carries, and that of the free path needn't be the product of the other two. These medians follow whichever modes still carry the heat, so more scattering can raise them.", "The carriers' speed along a direction is only its part that way, and the figures that name no direction are of the mean.", "Branches are counted from the lowest at each wavevector.", "The phonons' mesh has 245 wavevectors, and a listed mode's share of the heat is that of all its equivalent wavevectors together. The modes nearest Γ also stand for the longer waves that the mesh misses, so their shares, and those of the lowest frequencies, depend on the mesh.", "Tunnelling between branches is in the conductivity, and is left out of the shares of the heat and of the medians.", "Wavevectors q are in the reciprocal axes of the conventional cell.", "The vibrations are calculated without spin–orbit coupling, which can shift them with such heavy atoms.", "The remaining notes are on the crystal's structure and ground state.", "Without spin–orbit coupling, the gap in r²SCAN+rVV10 of a compound of Pb, Bi or Po can be far wider than the real one, as it is in PbTe and Bi₂Te₃.", "With spin–orbit coupling a gap in r²SCAN+rVV10 is usually too narrow, so it needn't be nearer the real one than the gap without."], "caution": "Some of these results are doubtful; see the notes after them.", "values": {"conductivity_W_per_m_K": 3.1, "conductivity_by_axis_W_per_m_K": {"a": 2.2, "b": 2.2, "c": 4.7}, "isotopically_pure_conductivity_W_per_m_K": 3.1, "conductivity_in_100_nm_grains_W_per_m_K": 1.8, "conductivity_by_axis_within_one_100_nm_grain_W_per_m_K": {"a": 1.3, "b": 1.3, "c": 2.9}, "frequency_below_which_heat_is_carried_in_100_nm_grains_cm-1": {"50%": 39, "90%": 153}, "percent_of_heat_by_the_lowest_three_branches_in_100_nm_grains": 42, "lattice_thermal_diffusivity_mm2_per_s": 2.1, "isochoric_heat_capacity_MJ_per_m3_K": 1.46, "heat_carriers": {"median_free_path_nm": 57, "median_speed_km_per_s": 1.6, "median_lifetime_ps": 38, "percent_of_heat_capacity_that_carries_half_the_heat": 0.9}, "heat_carriers_along_the_best_direction": {"median_speed_km_per_s": 1.5, "median_lifetime_ps": 27, "percent_of_heat_capacity_that_carries_half_the_heat": 0.82}, "heat_carriers_along_the_worst_direction": {"median_speed_km_per_s": 1.2, "median_lifetime_ps": 51, "percent_of_heat_capacity_that_carries_half_the_heat": 0.4}, "frequency_below_which_heat_is_carried_cm-1": {"50%": 27, "90%": 114}, "percent_of_heat_by_frequency_cm-1": {"0 to 20": 32, "20 to 40": 36, "40 to 60": 7, "60 to 80": 12, "80 to 100": 3, "100 to 120": 1, "120 to 140": 2, "140 to 160": 2, "160 to 180": 1, "over 180": 5}, "percent_of_heat_by_branch": {"1": 16, "2": 22, "3": 23, "4": 5, "5": 4, "6": 1, "7 to 84": 29}, "modes_that_carry_the_most_heat": [{"branch": 3, "at": "q = (0, 0, 1/5)", "equivalent_wavevectors": 2, "frequency_cm-1": 20, "speed_km_per_s": 3.5, "lifetime_ps": 220, "percent_of_heat": 6.6}, {"branch": 3, "at": "q = (1/7, 0, 1/5)", "equivalent_wavevectors": 8, "frequency_cm-1": 24, "speed_km_per_s": 2.7, "lifetime_ps": 75, "percent_of_heat": 5.5}, {"branch": 2, "at": "q = (1/7, 0, 1/5)", "equivalent_wavevectors": 8, "frequency_cm-1": 17, "speed_km_per_s": 1.9, "lifetime_ps": 100, "percent_of_heat": 3.8}, {"branch": 3, "at": "q = (1/7, 0, 0)", "equivalent_wavevectors": 4, "frequency_cm-1": 18, "speed_km_per_s": 2.8, "lifetime_ps": 80, "percent_of_heat": 3.6}, {"branch": 2, "at": "q = (1/7, 0, 0)", "equivalent_wavevectors": 4, "frequency_cm-1": 11, "speed_km_per_s": 1.7, "lifetime_ps": 150, "percent_of_heat": 2.7}, {"branch": 2, "at": "q = (1/7, 1/7, 1/5)", "equivalent_wavevectors": 8, "frequency_cm-1": 20, "speed_km_per_s": 1.8, "lifetime_ps": 86, "percent_of_heat": 2.4}, {"branch": 3, "at": "q = (1/7, 1/7, 1/5)", "equivalent_wavevectors": 8, "frequency_cm-1": 27, "speed_km_per_s": 2.4, "lifetime_ps": 46, "percent_of_heat": 2.3}, {"branch": 1, "at": "q = (1/7, 0, 1/5)", "equivalent_wavevectors": 8, "frequency_cm-1": 13, "speed_km_per_s": 1.5, "lifetime_ps": 96, "percent_of_heat": 2.1}], "heat_capacity_weighted_anharmonic_linewidth_percent_of_frequency": 1.3, "cubic_forces_at_classical_thermal_displacements_percent_of_harmonic": 17, "four_phonon_percent_of_heat_carrying_phonons_scattering": 7, "tunnelling_percent_of_conductivity": 4}, "structure": {"origin_choice": 2, "cell": {"a": 7.752, "c": 12.547}, "sites": [["Bi", "4e", 0.25, 0.25, 0.1241], ["Ga", "4c", 0.25, 0.75, 0.75], ["Ga", "4d", 0.25, 0.75, 0], ["Se", "16k", 0.0746, 0.5892, 0.1254]], "relaxed_in": "r²SCAN+rVV10", "starting_structure": "a calculated one from the Materials Project"}, "ground_state": {"method": "r²SCAN+rVV10", "program": "dft", "energy_above_hull_meV_per_atom": 0, "magnetic_order": "none"}, "notes_on_the_results": {"notes": ["The conductivity would be 7% higher without four-phonon scattering, and unchanged in the relaxation-time approximation.", "Our own correction for the longest sound waves, which phono3py's mesh samples poorly, gives 13% of the conductivity.", "The grains' walls are taken to scatter every phonon. The conductivity in grains includes 0.14 W/(m K) of tunnelling, which was calculated again with the walls' scattering added to the modes' widths. The values by axis within one grain include tunnelling.", "Tunnelling isn't calculated again for the mean values without four-phonon scattering and with one isotope of each element, but is held at 0.14 W/(m K).", "By the fitted force constants, the lowest optical mode at Γ is 31 cm⁻¹, moving the atoms mostly perpendicular to c, with 53% of its kinetic energy on Bi, 36% on Se and 11% on Ga; and the lowest mode of the waves that double the cell, at Z, is 21 cm⁻¹, moving the atoms mostly perpendicular to c, with 43% of its kinetic energy on Se, 39% on Bi and 18% on Ga. Under 40 cm⁻¹ the fit can be off by tens of cm⁻¹, and can hide a weak instability. A mode can be low because its atoms are heavy, so these shares needn't show which atom is held most loosely.", "A separate calculation of its harmonic spectrum, by frozen waves, found no imaginary mode at its own wavevectors.", "The remaining notes are on the crystal's structure and ground state.", "The ground state's band edges weren't searched for again with spin–orbit coupling, so its gap with that may be too wide."]}, "run_times": {"this_property": ["Drawing of randomly displaced supercells: 2 s on 4 vCPUs (AMD EPYC).", "r²SCAN+rVV10 single point, 54 runs: from 25 s (84 atoms, 4 k-points) to 2.5 min (140 atoms, 2×2×2 k-mesh) on 16 vCPUs, summing to 47 min.", "r²SCAN DFPT permittivity and Born charges with their ground state (28 atoms, 36 k-points, further k-points of its own for the field's response): 3.9 min on 4 vCPUs (Intel Xeon Platinum 8488C).", "phono3py and FourPhonon, phonon Boltzmann transport with three-phonon scattering and randomly sampled four-phonon processes, after a fit of force constants to given forces (28 atoms, 245 three-phonon q-points): 6.9 min on 16 vCPUs (AMD EPYC).", "Together these used 15 vCPU-hours."]}}